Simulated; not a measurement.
{"material": "In₀.₂₅Al₀.₃₁₂₅Ga₀.₄₃₇₅N/In₀.₂₅Al₀.₇₅N on ZnO(0001)", "family": "junctions of wurtzite nitrides and oxides", "design": {"substrate": "ZnO", "face": "0001", "first": "In0.25Al0.3125Ga0.4375N", "second": "In0.25Al0.75N"}, "junction": "In₀.₂₅Al₀.₃₁₂₅Ga₀.₄₃₇₅N/In₀.₂₅Al₀.₇₅N on ZnO(0001)", "substrate": "ZnO", "face": "0001", "method": "VASP. Each layer is strained to the substrate's lattice and relaxed in r²SCAN+rVV10. Its band edges are HSE06's, plus the shift that spin–orbit coupling gives the valence edge in r²SCAN. A superlattice of the two, relaxed in r²SCAN, lines them up. An alloy's conduction edge is the centre of its lowest unfolded valley.", "check_against_measurements": {"summary": "Against ten measured wurtzite junctions, all with GaN or ZnO as one side, changes in the barrier for holes were worse than predicting none. That comes from ScAlN on GaN, which missed a second-hand value (Jin et al., 2020, as quoted by Lonergan et al., 2026) by 0.79 eV. Our DFT code gives the same barrier within 0.01, and the cause is unchecked. Scandium was left out of these rules after that was seen. The other nine missed by 0.07 on average, where their measured barriers average only 0.11 and none is over 0.25, so they miss the bar too. Of four barriers for electrons, two came out at about half the measured value, and one at over twice it. Larger barriers are unchecked, and the gaps weren't scored.", "properties": {"barrier for electrons": {"bar": "missed, with only four measured junctions against the six needed, which were 0.18 eV off on barriers that average 0.33", "least_change_taken_as_resolved": "0.35 eV"}, "barrier for holes": {"bar": "missed, with an error in a change of 0.25 eV, or 0.09 without one junction with scandium, where predicting no change has 0.17 and the bar is half of that", "least_change_taken_as_resolved": "0.35 eV"}}, "failed": {"barrier for holes, counting one junction with scandium, which was then left out of the family": "an error in a change of 0.25 eV, against a bar of 0.09 and 0.17 for predicting no change"}}, "limits": "The atoms are at rest and the interfaces abrupt. Each layer is taken as coherent and uniform, whether or not it could be grown so. This method's gaps are mostly too small, by up to about 0.3 eV in cubic III–V compounds, 0.5 in cubic II–VI ones and 0.9 in ZnO, so it can close a narrow gap that is really open. On this polar face the layers' polarisation gives them fields. The barriers are the steps at the interfaces, without those. An alloy's small cell can split its top valence bands without any strain, which lifts its valence edge. The small cell also mixes the valleys, so the conduction edge can lie 0.3 eV above the cell's lowest level, and is then uncertain by about 0.1. The line-up is the mean over two cuts of the alloy's cell, of which the first is shown.", "definition": "A barrier is the step in energy that a carrier meets in passing from the first layer into the second, as the mean of the superlattice's two interfaces. For electrons it is the second layer's conduction edge less the first's, and for holes the first layer's valence edge less the second's.", "barriers_eV": {"HSE06": {"electrons": 0.44, "holes": 0.232}, "HSE06 with spin–orbit coupling": {"electrons": 0.44, "holes": 0.234}}, "alignment_as_calculated": "of type I, with both carriers in the first layer, though its smaller barrier is near enough to zero for the method's error to change the type", "fields_along_0001_in_the_superlattices_layers_MV_per_cm": [-2.0, 2.6], "first_layer": {"material": "In0.25Al0.3125Ga0.4375N", "cell": "one special quasirandom structure of 32 atoms", "unstrained_a_by_Vegards_law_A": 3.247, "mean_strain_in_plane_percent": -0.59, "strain_along_growth_axis_percent": 0.55, "mean_tensile_stress_in_plane_GPa": -2.1, "mean_bond_lengths_A": {"Al–N": 1.907, "Ga–N": 1.962, "In–N": 2.107}, "band_gap_eV": {"HSE06": 2.881, "HSE06 with spin–orbit coupling": 2.881}, "HSE06_valleys_above_conduction_edge_eV": {"Γ": [0.0], "U": [2.3, 2.24, 2.29], "K": [3.05], "M": [3.14, 3.2, 3.23]}, "r2SCAN_splitting_of_top_two_valence_bands_by_strain_and_the_cells_low_symmetry_eV": 0.094, "structure_before_relaxing": {"cell_A": [[6.456, 0.0, 0.0], [-3.228, 5.591, 0.0], [0.0, 0.0, 10.533]], "symbols": ["Ga", "N", "In", "N", "Al", "N", "Ga", "N", "In", "N", "Ga", "N", "Al", "N", "Al", "N", "Ga", "N", "Al", "N", "In", "N", "Ga", "N", "Al", "N", "Ga", "N", "In", "N", "Ga", "N"], "positions_A": [[0.0, 1.864, 1.317], [0.0, 1.864, 3.292], [1.614, 0.932, 3.95], [1.614, 0.932, 0.658], [0.0, 1.864, 6.583], [0.0, 1.864, 8.558], [1.614, 0.932, 9.216], [1.614, 0.932, 5.925], [-1.614, 4.659, 1.317], [-1.614, 4.659, 3.292], [0.0, 3.727, 3.95], [0.0, 3.727, 0.658], [-1.614, 4.659, 6.583], [-1.614, 4.659, 8.558], [0.0, 3.727, 9.216], [0.0, 3.727, 5.925], [3.228, 1.864, 1.317], [3.228, 1.864, 3.292], [4.842, 0.932, 3.95], [4.842, 0.932, 0.658], [3.228, 1.864, 6.583], [3.228, 1.864, 8.558], [4.842, 0.932, 9.216], [4.842, 0.932, 5.925], [1.614, 4.659, 1.317], [1.614, 4.659, 3.292], [3.228, 3.727, 3.95], [3.228, 3.727, 0.658], [1.614, 4.659, 6.583], [1.614, 4.659, 8.558], [3.228, 3.727, 9.216], [3.228, 3.727, 5.925]]}, "structure_after_relaxing": {"cell_A": [[6.456, 0.0, 0.0], [-3.228, 5.591, 0.0], [0.0, 0.0, 10.553]], "symbols": ["Ga", "N", "In", "N", "Al", "N", "Ga", "N", "In", "N", "Ga", "N", "Al", "N", "Al", "N", "Ga", "N", "Al", "N", "In", "N", "Ga", "N", "Al", "N", "Ga", "N", "In", "N", "Ga", "N"], "positions_A": [[-0.005, 1.889, 1.276], [-0.115, 1.916, 3.215], [1.589, 0.957, 4.009], [1.598, 1.046, 0.605], [-0.024, 1.862, 6.612], [-0.037, 1.899, 8.545], [1.584, 0.936, 9.204], [1.494, 0.858, 6.144], [-1.594, 4.649, 1.279], [-1.598, 4.567, 3.369], [-0.012, 3.705, 3.972], [0.132, 3.69, 0.555], [-1.614, 4.633, 6.627], [-1.588, 4.614, 8.581], [0.004, 3.706, 9.223], [-0.117, 3.646, 5.956], [3.222, 1.873, 1.288], [3.337, 1.894, 3.256], [4.86, 0.951, 3.857], [4.845, 0.881, 0.717], [3.287, 1.866, 6.626], [3.244, 1.857, 8.745], [4.856, 0.924, 9.317], [5.004, 1.016, 5.742], [1.596, 4.638, 1.305], [1.596, 4.689, 3.258], [3.234, 3.729, 3.915], [3.094, 3.703, 0.667], [1.622, 4.683, 6.584], [1.577, 4.649, 8.714], [3.211, 3.727, 9.285], [3.366, 3.805, 5.854]]}}, "second_layer": {"material": "In0.25Al0.75N", "cell": "one special quasirandom structure of 32 atoms", "unstrained_a_by_Vegards_law_A": 3.212, "mean_strain_in_plane_percent": 0.5, "strain_along_growth_axis_percent": 0.06, "mean_tensile_stress_in_plane_GPa": 2.6, "mean_bond_lengths_A": {"Al–N": 1.919, "In–N": 2.112}, "band_gap_eV": {"HSE06": 3.553, "HSE06 with spin–orbit coupling": 3.556}, "HSE06_valleys_above_conduction_edge_eV": {"Γ": [0.0], "U": [1.91, 1.9, 1.9], "K": [2.44], "M": [2.68, 2.65, 2.67]}, "r2SCAN_splitting_of_top_two_valence_bands_by_strain_and_the_cells_low_symmetry_eV": 0.097, "structure_before_relaxing": {"cell_A": [[6.456, 0.0, 0.0], [-3.228, 5.591, 0.0], [0.0, 0.0, 10.281]], "symbols": ["In", "N", "Al", "N", "Al", "N", "Al", "N", "Al", "N", "In", "N", "Al", "N", "Al", "N", "Al", "N", "Al", "N", "In", "N", "Al", "N", "Al", "N", "Al", "N", "In", "N", "Al", "N"], "positions_A": [[0.0, 1.864, 1.285], [0.0, 1.864, 3.213], [1.614, 0.932, 3.855], [1.614, 0.932, 0.643], [0.0, 1.864, 6.426], [0.0, 1.864, 8.354], [1.614, 0.932, 8.996], [1.614, 0.932, 5.783], [-1.614, 4.659, 1.285], [-1.614, 4.659, 3.213], [0.0, 3.727, 3.855], [0.0, 3.727, 0.643], [-1.614, 4.659, 6.426], [-1.614, 4.659, 8.354], [0.0, 3.727, 8.996], [0.0, 3.727, 5.783], [3.228, 1.864, 1.285], [3.228, 1.864, 3.213], [4.842, 0.932, 3.855], [4.842, 0.932, 0.643], [3.228, 1.864, 6.426], [3.228, 1.864, 8.354], [4.842, 0.932, 8.996], [4.842, 0.932, 5.783], [1.614, 4.659, 1.285], [1.614, 4.659, 3.213], [3.228, 3.727, 3.855], [3.228, 3.727, 0.643], [1.614, 4.659, 6.426], [1.614, 4.659, 8.354], [3.228, 3.727, 8.996], [3.228, 3.727, 5.783]]}, "structure_after_relaxing": {"cell_A": [[6.456, 0.0, 0.0], [-3.228, 5.591, 0.0], [0.0, 0.0, 10.318]], "symbols": ["In", "N", "Al", "N", "Al", "N", "Al", "N", "Al", "N", "In", "N", "Al", "N", "Al", "N", "Al", "N", "Al", "N", "In", "N", "Al", "N", "Al", "N", "Al", "N", "In", "N", "Al", "N"], "positions_A": [[0.014, 1.859, 1.231], [0.016, 1.732, 3.33], [1.596, 0.903, 3.854], [1.746, 0.857, 0.578], [-0.006, 1.828, 6.473], [-0.012, 1.838, 8.443], [1.621, 0.91, 9.022], [1.498, 0.845, 5.789], [-1.617, 4.683, 1.228], [-1.722, 4.752, 3.111], [-0.02, 3.754, 3.88], [-0.017, 3.877, 0.602], [-1.639, 4.657, 6.472], [-1.653, 4.654, 8.408], [-0.027, 3.739, 9.014], [-0.121, 3.651, 6.02], [3.218, 1.842, 1.268], [3.216, 1.853, 3.224], [4.86, 0.926, 3.805], [4.709, 0.874, 0.634], [3.236, 1.882, 6.42], [3.226, 1.876, 8.565], [4.819, 0.927, 9.083], [4.978, 0.999, 5.685], [1.607, 4.676, 1.223], [1.723, 4.732, 3.138], [3.247, 3.758, 3.733], [3.233, 3.719, 0.699], [1.671, 4.662, 6.485], [1.627, 4.653, 8.618], [3.234, 3.723, 9.115], [3.387, 3.815, 5.619]]}}, "superlattice_before_relaxing": {"cell_A": [[6.456, 0.0, 0.0], [-3.228, 5.591, 0.0], [0.0, 0.0, 31.307]], "symbols": ["Ga", "N", "In", "N", "Al", "N", "Ga", "N", "In", "N", "Ga", "N", "Al", "N", "Al", "N", "Ga", "N", "Al", "N", "In", "N", "Ga", "N", "Al", "N", "Ga", "N", "In", "N", "Ga", "N", "Ga", "N", "In", "N", "In", "N", "Ga", "N", "Ga", "N", "Al", "N", "Al", "N", "Ga", "N", "In", "N", "Al", "N", "Al", "N", "Al", "N", "Al", "N", "In", "N", "Al", "N", "Al", "N", "Al", "N", "Al", "N", "In", "N", "Al", "N", "Al", "N", "Al", "N", "In", "N", "Al", "N", "In", "N", "Al", "N", "Al", "N", "In", "N", "Al", "N", "Al", "N", "Al", "N", "Al", "N"], "positions_A": [[-0.005, 1.889, 1.276], [-0.115, 1.916, 3.215], [1.589, 0.957, 4.009], [1.598, 1.046, 0.605], [-0.024, 1.862, 6.612], [-0.037, 1.899, 8.545], [1.584, 0.936, 9.204], [1.494, 0.858, 6.144], [-1.594, 4.649, 1.279], [-1.598, 4.567, 3.369], [-0.012, 3.705, 3.972], [0.132, 3.69, 0.555], [-1.614, 4.633, 6.627], [-1.588, 4.614, 8.581], [0.004, 3.706, 9.223], [-0.117, 3.646, 5.956], [3.222, 1.873, 1.288], [3.337, 1.894, 3.256], [4.86, 0.951, 3.857], [4.845, 0.881, 0.717], [3.287, 1.866, 6.626], [3.244, 1.857, 8.745], [4.856, 0.924, 9.317], [5.004, 1.016, 5.742], [1.596, 4.638, 1.305], [1.596, 4.689, 3.258], [3.234, 3.729, 3.915], [3.094, 3.703, 0.667], [1.622, 4.683, 6.584], [1.577, 4.649, 8.714], [3.211, 3.727, 9.285], [3.366, 3.805, 5.854], [-0.005, 1.889, 11.83], [-0.115, 1.916, 13.769], [1.589, 0.957, 14.563], [1.598, 1.046, 11.158], [-1.594, 4.649, 11.832], [-1.598, 4.567, 13.923], [-0.012, 3.705, 14.526], [0.132, 3.69, 11.108], [3.222, 1.873, 11.841], [3.337, 1.894, 13.809], [4.86, 0.951, 14.41], [4.845, 0.881, 11.27], [1.596, 4.638, 11.859], [1.596, 4.689, 13.812], [3.234, 3.729, 14.469], [3.094, 3.703, 11.221], [0.014, 1.859, 17.061], [0.016, 1.732, 19.16], [1.596, 0.903, 19.685], [1.746, 0.857, 16.409], [-0.006, 1.828, 22.303], [-0.012, 1.838, 24.273], [1.621, 0.91, 24.852], [1.498, 0.845, 21.619], [-1.617, 4.683, 17.058], [-1.722, 4.752, 18.941], [-0.02, 3.754, 19.71], [-0.017, 3.877, 16.433], [-1.639, 4.657, 22.302], [-1.653, 4.654, 24.238], [-0.027, 3.739, 24.844], [-0.121, 3.651, 21.85], [3.218, 1.842, 17.099], [3.216, 1.853, 19.055], [4.86, 0.926, 19.636], [4.709, 0.874, 16.464], [3.236, 1.882, 22.25], [3.226, 1.876, 24.395], [4.819, 0.927, 24.914], [4.978, 0.999, 21.515], [1.607, 4.676, 17.053], [1.723, 4.732, 18.968], [3.247, 3.758, 19.563], [3.233, 3.719, 16.529], [1.671, 4.662, 22.315], [1.627, 4.653, 24.448], [3.234, 3.723, 24.945], [3.387, 3.815, 21.449], [0.014, 1.859, 27.379], [0.016, 1.732, 29.478], [1.596, 0.903, 30.002], [1.746, 0.857, 26.726], [-1.617, 4.683, 27.376], [-1.722, 4.752, 29.259], [-0.02, 3.754, 30.028], [-0.017, 3.877, 26.751], [3.218, 1.842, 27.416], [3.216, 1.853, 29.373], [4.86, 0.926, 29.954], [4.709, 0.874, 26.782], [1.607, 4.676, 27.371], [1.723, 4.732, 29.286], [3.247, 3.758, 29.881], [3.233, 3.719, 26.847]]}, "superlattice_after_relaxing": {"cell_A": [[6.456, 0.0, 0.0], [-3.228, 5.591, 0.0], [0.0, 0.0, 31.307]], "symbols": ["Ga", "N", "In", "N", "Al", "N", "Ga", "N", "In", "N", "Ga", "N", "Al", "N", "Al", "N", "Ga", "N", "Al", "N", "In", "N", "Ga", "N", "Al", "N", "Ga", "N", "In", "N", "Ga", "N", "Ga", "N", "In", "N", "In", "N", "Ga", "N", "Ga", "N", "Al", "N", "Al", "N", "Ga", "N", "In", "N", "Al", "N", "Al", "N", "Al", "N", "Al", "N", "In", "N", "Al", "N", "Al", "N", "Al", "N", "Al", "N", "In", "N", "Al", "N", "Al", "N", "Al", "N", "In", "N", "Al", "N", "In", "N", "Al", "N", "Al", "N", "In", "N", "Al", "N", "Al", "N", "Al", "N", "Al", "N"], "positions_A": [[-0.002, 1.849, 1.254], [-0.101, 1.885, 3.207], [1.615, 0.96, 3.996], [1.633, 1.039, 0.565], [-0.021, 1.861, 6.596], [-0.035, 1.9, 8.538], [1.578, 0.932, 9.204], [1.495, 0.853, 6.136], [-1.649, 4.655, 1.282], [-1.596, 4.567, 3.374], [0.005, 3.694, 3.923], [0.139, 3.702, 0.786], [-1.606, 4.628, 6.612], [-1.584, 4.615, 8.575], [0.001, 3.704, 9.22], [-0.114, 3.64, 5.931], [3.237, 1.88, 1.245], [3.36, 1.9, 3.229], [4.874, 0.95, 3.86], [4.828, 0.864, 0.619], [3.284, 1.855, 6.63], [3.239, 1.852, 8.751], [4.86, 0.925, 9.301], [5.0, 1.014, 5.747], [1.632, 4.653, 1.321], [1.638, 4.695, 3.269], [3.253, 3.723, 3.931], [3.078, 3.7, 0.527], [1.617, 4.676, 6.571], [1.57, 4.648, 8.707], [3.211, 3.731, 9.261], [3.368, 3.794, 5.868], [-0.022, 1.888, 11.85], [-0.14, 1.92, 13.826], [1.631, 0.971, 14.474], [1.585, 1.042, 11.173], [-1.612, 4.637, 11.835], [-1.632, 4.55, 13.939], [0.007, 3.754, 14.499], [0.122, 3.686, 11.116], [3.225, 1.883, 11.801], [3.354, 1.921, 13.753], [4.808, 0.934, 14.418], [4.846, 0.884, 11.257], [1.598, 4.641, 11.834], [1.605, 4.696, 13.777], [3.202, 3.714, 14.503], [3.087, 3.708, 11.191], [-0.034, 1.858, 17.066], [0.016, 1.735, 19.165], [1.604, 0.901, 19.667], [1.754, 0.879, 16.58], [-0.0, 1.829, 22.309], [-0.012, 1.839, 24.277], [1.615, 0.909, 24.873], [1.499, 0.844, 21.608], [-1.616, 4.676, 17.066], [-1.717, 4.734, 18.949], [-0.001, 3.759, 19.711], [0.011, 3.885, 16.463], [-1.637, 4.66, 22.306], [-1.654, 4.656, 24.242], [-0.034, 3.737, 24.864], [-0.12, 3.651, 21.848], [3.243, 1.853, 17.119], [3.249, 1.861, 19.067], [4.874, 0.933, 19.667], [4.694, 0.865, 16.334], [3.231, 1.88, 22.261], [3.219, 1.876, 24.403], [4.818, 0.929, 24.913], [4.978, 0.997, 21.537], [1.619, 4.693, 17.052], [1.741, 4.752, 18.963], [3.257, 3.762, 19.583], [3.216, 3.718, 16.505], [1.668, 4.66, 22.335], [1.621, 4.65, 24.462], [3.235, 3.724, 24.952], [3.382, 3.816, 21.463], [-0.007, 1.849, 27.409], [-0.015, 1.717, 29.515], [1.617, 0.942, 29.984], [1.734, 0.853, 26.751], [-1.632, 4.678, 27.415], [-1.746, 4.744, 29.32], [0.021, 3.763, 29.99], [-0.03, 3.872, 26.772], [3.22, 1.846, 27.413], [3.225, 1.859, 29.35], [4.828, 0.906, 29.996], [4.702, 0.876, 26.769], [1.608, 4.681, 27.359], [1.735, 4.75, 29.25], [3.196, 3.739, 29.917], [3.234, 3.72, 26.845]]}, "run_times": ["r²SCAN+rVV10 relaxation of a strained layer in VASP, 2 runs (32 atoms): 1,202 to 1,583 s each on 16 vCPUs (Intel Xeon).", "r²SCAN and HSE06 levels of a strained layer in VASP, 2 runs (32 atoms): 1,283 to 3,598 s each on 16 vCPUs (AMD EPYC, Intel Xeon).", "r²SCAN levels of a strained layer, without and with spin–orbit coupling, in VASP, 2 runs (32 atoms): 487 to 744 s each on 16 vCPUs (Intel Xeon).", "r²SCAN relaxation of the superlattice in VASP, 3 runs (96 atoms): 1,238 to 5,014 s each on 60 vCPUs (AMD EPYC)."]}